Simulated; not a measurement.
{"formula": "Cu3PS4", "space_group": "I-42m", "property": "phonon spectrum", "method": {"name": "harmonic phonons by finite displacements in r²SCAN", "program": "The DFT code for the forces and phonopy 4.13 for the interpolation, with our own scripts for the force constants and sums", "known_error": "In our tests of r²SCAN on insulators without moments, the highest optical frequency at Γ, without any longitudinal shift, was typically 1.3% from the measured one (91 crystals) and the entropy at 298 K 1.2% (62), with nine in ten within about 6 and 4%, but one soft polar mode was 30% too low."}, "notes": ["The force constants are from frozen waves at 10 distinct wavevectors, on a superlattice that is at least 14 Å across.", "The LO–TO splitting is from Born charges and ε∞ found by perturbation theory with r²SCAN.", "The optical frequencies at Γ are without the shift of the longitudinal modes.", "The sums over the modes are given whether or not the crystal survives to each temperature, and leave out anharmonicity and thermal expansion.", "An instability between the calculated wavevectors could be missed, as could a weak one to a uniform strain.", "The Debye temperature is that of a Debye spectrum with the same mean frequency, and can lie far from the usual one, which rests on the sound waves.", "The dispersion's lines are in the reciprocal axes of the conventional cell, and run from Γ up to the wave that doubles the primitive cell. A point with * is interpolated, which is least sure for the lowest branches, and can make a real mode imaginary. At ζ = 0 the longitudinal modes have their shift for that direction.", "Wavevectors q are in the reciprocal axes of the conventional cell.", "The remaining notes are on the crystal's structure and ground state.", "r²SCAN puts Cu's and Ag's filled d levels too high, so such a compound's gap is typically 0.6 to 1.1 eV too narrow, and can close."], "structure": {"cell": {"a": 5.188, "c": 10.201}, "sites": [["Cu", "2a", 0, 0, 0], ["Cu", "4d", 0, 0.5, 0.25], ["P", "2b", 0, 0, 0.5], ["S", "8i", 0.232, 0.232, 0.3805]], "relaxed_in": "r²SCAN", "starting_structure": "a calculated one from the Open Quantum Materials Database"}, "values": {"has_imaginary_modes": false, "highest_frequency_cm-1": 491, "optical_frequencies_at_gamma_cm-1": [73, 73, 94, 112, 118, 118, 177, 177, 198, 274, 274, 285, 293, 293, 298, 308, 337, 361, 447, 447, 464], "highest_longitudinal_frequency_at_gamma_cm-1": 489, "frequencies_at_zone_boundary_cm-1": {"q = (1/2, 1/2, 0)": [64, 72, 74, 76, 77, 92, 108, 110, 140, 184, 193, 203, 257, 258, 264, 275, 285, 312, 327, 340, 361, 466, 472, 481], "q = (1/2, 0, 1/2)": [69, 70, 81, 82, 86, 107, 114, 116, 135, 176, 188, 201, 245, 275, 281, 291, 296, 309, 316, 316, 354, 452, 462, 481], "q = (0, 0, 1)": [69, 69, 77, 77, 81, 99, 110, 110, 134, 191, 191, 196, 265, 265, 268, 288, 288, 304, 305, 337, 357, 463, 463, 491]}, "dispersion_cm-1": {"(ζ, 0, 0)": {"ζ = 0": [0, 0, 0, 73, 74, 94, 112, 118, 118, 177, 180, 198, 274, 274, 285, 293, 296, 298, 308, 337, 361, 447, 464, 473], "ζ = 1/4*": [46, 52, 74, 77, 81, 92, 109, 119, 121, 177, 182, 200, 253, 275, 284, 289, 297, 307, 311, 331, 358, 453, 457, 476], "ζ = 1/2": [67, 74, 77, 80, 89, 109, 109, 121, 131, 175, 189, 201, 244, 276, 280, 290, 300, 312, 313, 315, 354, 450, 467, 478], "ζ = 3/4*": [70, 72, 78, 81, 84, 101, 109, 115, 136, 183, 192, 200, 252, 270, 283, 288, 294, 301, 309, 327, 354, 458, 471, 482], "ζ = 1": [69, 69, 77, 77, 81, 99, 110, 110, 134, 191, 191, 196, 265, 265, 268, 288, 288, 304, 305, 337, 357, 463, 463, 491]}, "(ζ, ζ, 0)": {"ζ = 0": [0, 0, 0, 73, 74, 94, 112, 118, 118, 177, 180, 198, 274, 274, 285, 293, 296, 298, 308, 337, 361, 447, 464, 473], "ζ = 1/8*": [27, 38, 63, 73, 77, 93, 111, 115, 123, 178, 179, 199, 263, 271, 285, 293, 295, 302, 311, 335, 360, 450, 460, 475], "ζ = 1/4": [49, 68, 73, 79, 89, 102, 106, 113, 131, 175, 184, 202, 254, 265, 275, 287, 299, 306, 316, 334, 359, 456, 460, 477], "ζ = 3/8*": [62, 73, 76, 80, 81, 96, 107, 112, 138, 180, 190, 204, 257, 259, 265, 281, 289, 310, 324, 338, 361, 460, 474, 475], "ζ = 1/2": [64, 72, 74, 76, 77, 92, 108, 110, 140, 184, 193, 203, 257, 258, 264, 275, 285, 312, 327, 340, 361, 466, 472, 481]}, "(0, 0, ζ)": {"ζ = 0": [0, 0, 0, 73, 73, 94, 112, 118, 118, 177, 177, 200, 274, 274, 285, 293, 293, 298, 308, 337, 361, 447, 447, 489], "ζ = 1/4*": [28, 28, 42, 74, 74, 92, 112, 117, 117, 179, 179, 200, 273, 273, 282, 292, 292, 299, 310, 337, 360, 449, 449, 489], "ζ = 1/2": [50, 50, 74, 74, 79, 88, 114, 115, 115, 183, 183, 199, 270, 270, 275, 290, 290, 301, 310, 337, 358, 455, 455, 490], "ζ = 3/4*": [65, 65, 76, 76, 83, 96, 112, 112, 125, 189, 189, 197, 267, 267, 270, 288, 288, 304, 306, 337, 357, 461, 461, 491], "ζ = 1": [69, 69, 77, 77, 81, 99, 110, 110, 134, 191, 191, 196, 265, 265, 268, 288, 288, 304, 305, 337, 357, 463, 463, 491]}}, "density_of_states": {"bin_width_cm-1": 25, "percent_of_modes": [0, 1, 9, 12, 12, 4, 0, 9, 3, 1, 9, 10, 9, 4, 4, 0, 0, 0, 8, 4]}, "mean_frequency_cm-1": 228, "mean_frequency_by_element_cm-1": {"Cu": 119, "P": 361, "S": 277}, "debye_temperature_of_the_mean_frequency_K": 438, "widest_gap_cm-1": 86, "branch_groups": [{"branches": 9, "range_cm-1": [0, 140], "kinetic_energy_percent": {"Cu": 82, "S": 15}}, {"branches": 3, "range_cm-1": [175, 205], "kinetic_energy_percent": {"S": 51, "Cu": 25, "P": 24}}, {"branches": 8, "range_cm-1": [244, 340], "kinetic_energy_percent": {"S": 88, "Cu": 10}}, {"branches": 1, "range_cm-1": [353, 361], "kinetic_energy_percent": {"S": 99}}, {"branches": 3, "range_cm-1": [447, 491], "kinetic_energy_percent": {"P": 63, "S": 37}}], "zero_point_energy_meV_per_atom": 42.5, "vibrational_free_energy_meV_per_atom": {"50 K": 42, "100 K": 39, "200 K": 23, "298 K": -2, "600 K": -121, "1000 K": -336}, "vibrational_entropy_J_per_K_mol_atoms": {"50 K": 3.1, "100 K": 9.4, "200 K": 20.5, "298 K": 28.9, "600 K": 45.2, "1000 K": 57.7}, "isochoric_heat_capacity_J_per_K_mol_atoms": {"50 K": 6.0, "100 K": 12.4, "200 K": 19.4, "298 K": 22.1, "600 K": 24.1, "1000 K": 24.7}, "isochoric_specific_heat_at_298_K_J_per_g_K": 0.504, "mean_on_site_force_constant_N_per_m": {"Cu": 68, "P": 275, "S": 164}, "rms_displacement_along_one_axis_at_298_K_Å": {"Cu": 0.119, "P": 0.08, "S": 0.09}, "rms_displacement_along_one_axis_at_0_K_Å": {"Cu": 0.052, "P": 0.045, "S": 0.049}, "rms_displacement_by_axis_at_298_K_Å": {"Cu": {"c": 0.116, "perpendicular to c": 0.12}, "P": {"c": 0.079, "perpendicular to c": 0.08}, "S": {"c": 0.091, "perpendicular to c": 0.09}}}, "measured": ["Measured on Cu3PS4 (Pmn21): highest zone-centre phonon 539 cm⁻¹ (298 K, A' mode, IR and Raman)."], "ground_state": {"method": "r²SCAN", "program": "dft", "energy_above_hull_meV_per_atom": 6, "magnetic_order": "none"}, "notes_on_the_results": {"notes": ["The zone's boundary is listed only where a wave doubles the cell. The softest mode there has 79% of its kinetic energy on Cu and 21% on S, and moves the atoms mostly perpendicular to c. Cu moves furthest.", "The remaining notes are on the crystal's structure and ground state.", "The crystal lies 6 meV per atom above another structure of this formula, a measured one (COD 8104123) in space group Pmn2_1."]}, "run_times": {"this_property": ["r²SCAN single point, 11 runs (8 atoms, 256 k-points): 15 to 42 s each on 4 vCPUs (Intel Xeon), summing to 6.2 min.", "r²SCAN single point, 67 runs: from 9 s (16 atoms, 128 k-points) to 91 s (32 atoms, 64 k-points) on 16 vCPUs, summing to 44 min.", "r²SCAN DFPT permittivity and Born charges with their ground state (8 atoms, 144 k-points, further k-points of its own for the field's response): 18 s on 16 vCPUs (AMD EPYC).", "phonopy, phonon spectrum and thermal properties from given force constants (8 atoms): 2 s on 4 vCPUs (AMD EPYC).", "phonopy, phonon density of states from given force constants (8 atoms): 2 s on 4 vCPUs (AMD EPYC).", "phonopy, phonon dispersion from given force constants (8 atoms): 2 s on 4 vCPUs (AMD EPYC).", "Together these used 12 vCPU-hours."]}}